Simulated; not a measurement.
{"formula": "TiFe6Al6", "space_group": "Immm", "property": "Bader charges", "method": {"name": "r²SCAN, with Bader's analysis of the density", "program": "our DFT code", "known_error": "In our tests on over 100 crystals, our DFT code's and VASP's mean charges of an element differed by 0.01 e in the median, and by about 0.3 e at most, in perchlorates, where our DFT code's match a calculation with all the electrons."}, "notes": ["Sites are numbered by element in the order of the structure's list, and are given only where an element's atoms differ by 0.05 e or more.", "A Bader charge is not an oxidation state: in a salt it's usually smaller, and in an alloy it also counts how the atoms share the space.", "Our own script averages the atoms' charges, and gives any maximum of the density on a bond between two like atoms of a non-metal or metalloid to those atoms.", "Electrons between the atoms, as in an electride, count as an atom's unless the density has a maximum there.", "The remaining notes are on the crystal's structure and ground state.", "r²SCAN can give a metal moments that are too large, or that the real one lacks, and can choose the wrong order."], "values": {"mean_charges_e": {"Ti": 1.27, "Fe": -1.41, "Al": 1.2}, "charges_of_unlike_sites_e": {"Fe1": -1.31, "Fe2": -1.46, "Al1": 1.17, "Al2": 1.22, "Al3": 1.21}, "mean_basin_volumes_Å3": {"Ti": 11.8, "Fe": 17.5, "Al": 9.6}}, "structure": {"cell": {"a": 4.896, "b": 8.423, "c": 8.46}, "sites": [["Ti", "2a", 0, 0, 0], ["Fe", "4h", 0, 0.2584, 0.5], ["Fe", "8k", 0.25, 0.25, 0.25], ["Al", "4g", 0, 0.3275, 0], ["Al", "4i", 0, 0, 0.3402], ["Al", "4j", 0.5, 0, 0.1779]], "relaxed_in": "r²SCAN", "starting_structure": "a calculated one, made by putting other elements into a structure from the Materials Project or the Crystallography Open Database and relaxing it with the learned potential PET-OMat"}, "ground_state": {"method": "r²SCAN", "program": "our DFT code", "energy_above_hull_meV_per_atom": 0, "magnetic_order": "ferromagnetic"}, "run_times": {"this_property": ["Our DFT code, r²SCAN single point with Bader charges (13 atoms, 576 k-points, spin-polarised): 50 s on 16 vCPUs (AMD EPYC)."]}}